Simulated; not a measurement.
{"formula": "BeZnGe2As4", "space_group": "I-42m", "property": "point defect", "of": {"defect": "Ge vacancy"}, "method": {"name": "r²SCAN supercell at one k-point, searched from several starting structures in PBEsol, corrected for its size, and set against HSE06's band edges", "program": "VASP 6.6.1, with our DFT code for the band edges and the permittivity, and pydefect 0.10.1 for the correction", "known_error": "This sort of defect wasn't checked systematically, but donors' levels deeper than 0.1 eV were 0.4 eV from measured ones on average, and anion vacancies' 0.6 eV; formation energies were 0.5 eV off for Schottky and Frenkel pairs, nearly all in halides, and a like calculation of neutral oxygen vacancies was 0.8 eV off; those tests had no host whose gap r²SCAN closes."}, "notes": ["Charges from +2 to −4 were calculated, in a supercell of 48 atoms whose images lie 10.3 Å apart. There, at one mean-value k-point, away from Γ, VASP relaxed 34 defect structures with PBEsol, and then, with r²SCAN, the best at each charge that the defect held. A relaxation stops, often at its first step in the second functional, once it is predicted to gain under 4 meV more in the first or 8 meV in the second, and that gain is counted. One that runs out of steps may have up to 50 meV left. The size correction (after Kumagai and Oba) uses a static permittivity of 12.9 to 13.2 by axis, from our DFT code's perturbation theory with r²SCAN. That functional gives this crystal a direct gap of only 0.35 eV, so the permittivity is a rough one, from a coarse k-mesh that avoids the points of high symmetry.", "At a charge of −2 or above, the vacancy's holes can bond the anions around it in many ways. So further starting structures brought those anions together, or moved one towards the empty site. The most promising new structures, if any, were also relaxed in r²SCAN, and count where it finds them clearly lower. A still lower one isn't ruled out."], "caution": "Some of these results are doubtful; see the notes after them.", "structure": {"cell": {"a": 5.536, "c": 10.987}, "sites": [["Be", "2a", 0, 0, 0], ["Zn", "2b", 0, 0, 0.5], ["Ge", "4d", 0, 0.5, 0.25], ["As", "8i", 0.2367, 0.2367, 0.1157]], "relaxed_in": "r²SCAN", "starting_structure": "a calculated one from the Alexandria database"}, "values": {"host_band_gap_eV": 0.46, "stable_charges": [0], "transition_levels": [], "formation_energy_with_fermi_level_at_valence_band_top_eV": {"+2": 2.18, "+1": 1.95, "0": 1.65, "-1": 2.97}, "formation_energy_with_fermi_level_in_mid_gap_eV": 1.65, "growth_for_these_energies": {"favours_the_defect": "most", "chemical_potentials_from_elements_at_0_K_eV": {"Ge": -0.24}, "in_equilibrium_with": ["the phases into which the crystal would decompose, in its place", "solid ZnGeAs₂ from the Materials Project", "solid ZnAs₂ from the Materials Project"]}, "opposite_growth": {"chemical_potentials_from_elements_at_0_K_eV": {"Ge": 0.0}, "in_equilibrium_with": ["the phases into which the crystal would decompose, in its place", "elemental Ge"], "adds_to_formation_energy_eV": 0.24}}, "ground_state": {"method": "r²SCAN", "program": "our DFT code", "energy_above_hull_meV_per_atom": 15, "magnetic_order": "none"}, "notes_on_the_results": {"notes": ["Aligned by the mean electrostatic potential, HSE06's valence-band top lies 0.20 eV below r²SCAN's, and its conduction-band bottom 0.17 eV above r²SCAN's, whose gap is 0.09 eV with the supercell's settings. Unless it is said below, a deep level stays put while those edges move, so its depth changes by that edge's shift.", "The defect is neutral at every Fermi level, with no level in the gap. No positive state was found to be stable in the gap (though the crossing (+1/0) lies only 0.30 eV inside the valence band).", "At a charge of 0, one As atom nearby moves 2.3 Å, into the empty site, and then has 3 As at 2.47 to 2.51 Å.", "At a charge of +2 it or the atoms near it can rearrange, but the best such structure that was found misses being stable by 0.54 eV where it comes nearest: one As atom nearby moves 2.3 Å, into the empty site, and then has 3 As at 2.48 Å.", "These energies put the crystal 15 meV per atom above its competing phases of other formulas, which is within the functional's error, so it is taken as level with them, which narrows the chemical potentials' range or fixes them.", "These numbers aren't settled, and are only for information. With the Fermi level at the valence-band top, the formation energy came out at 6.76 eV at a charge of −4.", "With the Fermi level at the valence-band top, the formation energy is 4.13 eV at a charge of −2 and 4.96 eV at −3. By these runs those charges are never stable, and in a larger cell the defect may not keep them.", "At a charge of +1 and −1, where it isn't stable, the last carriers may be the band's own, which only so small a cell holds near the defect. At a charge of 0 it has in effect become As on Ge's site beside a vacancy of As. No barrier to that change was calculated, so a plain vacancy may persist, with other levels. Only the nearest neighbours are listed, so longer bonds may be left out.", "The remaining notes are on the crystal's structure and ground state.", "In r²SCAN, a gap as narrow as this crystal's is often half the real one, or less."]}, "run_times": {"this_property": ["Our DFT code, r²SCAN single point, 2 runs (8 atoms): 6 s (75 k-points) and 9 s (245 k-points) on 4 vCPUs (AMD EPYC).", "Our DFT code, r²SCAN single point with band energies, 4 runs (8 atoms, 147 k-points): from 8 s (bands at 7 k-points) to 17 s (bands at 90 k-points) on 4 vCPUs (AMD EPYC), summing to 41 s.", "Our DFT code, HSE06 single point with band energies, 2 runs (8 atoms, 5×5×5 k-mesh, bands at 3 k-points): 78 to 80 s each on 16 vCPUs (AMD EPYC).", "Our DFT code, r²SCAN DFPT permittivity and Born charges with their ground state (8 atoms, 75 k-points): 11 min on 4 vCPUs (AMD EPYC).", "Our DFT code, r²SCAN DFPT Γ-point phonons with their ground state (8 atoms, 75 k-points): 7.8 min on 16 vCPUs (AMD EPYC).", "pydefect, finite-size charge corrections, 34 runs: 2 to 4 s each on 4 vCPUs, summing to 82 s.", "Its runs, timed or not, include those on the perfect crystal, and any on an element, but not those behind its hull of competing phases."]}}